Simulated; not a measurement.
{"formula": "KTlRuO4", "space_group": "P-1", "property": "electric field gradients and quadrupole couplings", "method": {"name": "r²SCAN+rVV10", "program": "dft", "known_error": "In our tests on 74 crystals, none a known magnet or with a U, 83 quadrupole couplings lay typically 10% from the measured ones, but small ones can be far off, and in four salts with nearly degenerate d orbitals Fe's Mössbauer splittings were mostly 1.6 to 3 times too large."}, "notes": ["The gradients are for atoms at rest. Vzz is the tensor's principal value of largest size. A coupling is the size of eQVzz/h, for the isotope's tabulated quadrupole moment Q (Stone, IAEA, INDC(NDS)-0833, 2021). A site's number counts its element's sites in the structure's order.", "Spin–orbit coupling is left out, which can move the gradients at and beside Tl. In our tests it moved some heavy elements' by next to nothing, and Bi's in Bi₂Se₃ by over half.", "We haven't compared a gradient at Tl with measurement, so the known error doesn't cover it.", "The gradients are those of the magnetic state, whose order, uneven filling of the orbitals or slight distortion can give a site a gradient or an asymmetry that the structure's symmetry forbids. Where it makes a site's atoms differ, the largest is given. An NQR line leaves out the hyperfine field of that order, which would split it.", "The remaining notes are on the crystal's structure and ground state.", "Without a U, the gap in r²SCAN+rVV10 of a compound with moments on an open d shell can be several times too narrow.", "The magnetic orders were compared without spin–orbit coupling, which is strong on Ru, and can change which is lowest.", "r²SCAN+rVV10 can choose the wrong magnetic order, or give one to a crystal that really has none."], "caution": "Some of these results are doubtful; see the notes after them.", "structure": {"cell": {"a": 5.878, "b": 6.726, "c": 7.025, "alpha": 100.94, "beta": 114.12, "gamma": 105.05}, "sites": [["K", "2i", 0.0838, 0.2623, 0.3662], ["Tl", "2i", 0.3944, 0.2554, 0.019], ["Ru", "2i", 0.2588, 0.7848, 0.3139], ["O", "2i", 0.0681, 0.392, 0.7356], ["O", "2i", 0.1328, 0.8738, 0.0854], ["O", "2i", 0.3447, 0.9701, 0.5804], ["O", "2i", 0.4047, 0.5874, 0.2971]], "relaxed_in": "r²SCAN+rVV10", "starting_structure": "a calculated one from the Alexandria database"}, "values": {"sites": {"K": {"Vzz_1e21_V_per_m2": -2.12, "asymmetry": 0.56, "Vzz_axis": "at 27° to its shortest bond (to O)", "isotope": "39K", "quadrupole_coupling_size_MHz": 3.09, "highest_NQR_line_MHz": 1.62}, "Tl": {"Vzz_1e21_V_per_m2": -10.7, "asymmetry": 0.83}, "Ru": {"Vzz_1e21_V_per_m2": -11.0, "asymmetry": 0.32, "isotope": "101Ru", "quadrupole_coupling_size_MHz": 123, "highest_NQR_line_MHz": 36.1}, "O1": {"Vzz_1e21_V_per_m2": 7.28, "asymmetry": 0.21, "isotope": "17O", "quadrupole_coupling_size_MHz": 4.51, "highest_NQR_line_MHz": 1.34}, "O2": {"Vzz_1e21_V_per_m2": 7.9, "asymmetry": 0.66, "isotope": "17O", "quadrupole_coupling_size_MHz": 4.89, "highest_NQR_line_MHz": 1.37}, "O3": {"Vzz_1e21_V_per_m2": 8.68, "asymmetry": 0.15, "isotope": "17O", "quadrupole_coupling_size_MHz": 5.37, "highest_NQR_line_MHz": 1.6}, "O4": {"Vzz_1e21_V_per_m2": 8.84, "asymmetry": 0.83, "isotope": "17O", "quadrupole_coupling_size_MHz": 5.47, "highest_NQR_line_MHz": 1.49}}}, "ground_state": {"method": "r²SCAN+rVV10", "program": "dft", "energy_above_hull_meV_per_atom": 52, "magnetic_order": "antiferromagnetic"}, "notes_on_the_results": {"notes": ["Where the asymmetry is near 1, Vzz's sign and axis say little.", "The remaining notes are on the crystal's structure and ground state.", "The crystal's relaxation began in space group P2_1/m with 14 atoms in the primitive cell, and didn't keep that symmetry.", "The pattern of the opposed spins is in doubt, since the order that was lowest in rougher runs seems to lack a change of structure by which the ground state gained."]}, "run_times": {"this_property": ["r²SCAN+rVV10 single point with electric field gradients (28 atoms, 100 k-points, spin-polarised): 3.1 min on 16 vCPUs (Intel Xeon)."]}}